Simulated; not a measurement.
{"formula": "K2AgCaF6", "space_group": "P4/mmm", "property": "magnetocrystalline anisotropy and orbital moments", "method": {"name": "r²SCAN with spin–orbit coupling, by second variation with a local stand-in for r²SCAN's exchange–correlation kernel in the spins' response", "program": "dft", "known_error": "On 20 ferromagnetic metals in our tests, given their measured structures and orders, it had the measured easy direction for 15 and the anisotropy constant within a factor of two for 10, but another order can reverse its sign."}, "notes": ["These values belong to the calculated collinear order, which may well not be the real one, and another order would have others.", "The finest k-mesh has 1,152 points, with 184 empty bands and a smearing of 0.1 eV.", "An element's sites are numbered as they come in the structure.", "The remaining notes are on the crystal's structure and ground state.", "Without a U, r²SCAN can turn an insulating oxide or halide with moments into a metal.", "r²SCAN can give a metal moments that are too large, or that the real one lacks, and can choose the wrong order."], "caution": "The crystal's structure or ground state is in some doubt; see the notes after the results.", "structure": {"cell": {"a": 4.395, "c": 8.68}, "sites": [["K", "2g", 0, 0, 0.2354], ["Ag", "1c", 0.5, 0.5, 0], ["Ca", "1d", 0.5, 0.5, 0.5], ["F", "2e", 0, 0.5, 0.5], ["F", "2f", 0, 0.5, 0], ["F", "2h", 0.5, 0.5, 0.2449]], "relaxed_in": "r²SCAN", "starting_structure": "a calculated one from the Alexandria database"}, "values": {"anisotropy_constant_MJ_per_m3": null}, "ground_state": {"method": "r²SCAN", "program": "dft", "energy_above_hull_meV_per_atom": 41, "magnetic_order": "antiferromagnetic", "kind_of_order_is_decided_in_this_method": false}, "notes_on_the_results": {"notes": ["None of the figures below is given as a value, since it is an oxide or a halide that comes out as a metal, which is often false and then spoils the anisotropy.", "Spin–orbit coupling is added to the collinear state by second variation. In r²SCAN the spin moments within atomic spheres are Ag ±0.54, F2 ±0.11, F3 ±0.08 μB.", "The easy axis comes out as c. Spins at right angles to it, along a, cost 0.365 meV per magnetic atom more, so K = 0.348 MJ/m³, to within about 0.006 from the k-points and their smearing.", "Orbital moments within atomic spheres, in second variation, with the spins along c and then along a, and positive where parallel to the atom's spin: Ag 0.067 and 0.111; F2 −0.004 and −0.003; F3 0.000 and −0.004 μB.", "In the calculated order, spins are parallel out to 6.22 Å, and opposed in all of the Ag–Ag pairs at 8.68 Å and in none at 8.79 Å. The real crystal's pattern can be another.", "The remaining notes are on the crystal's structure and ground state.", "The magnetic order is undecided, since the lowest states are too close to rank with confidence."]}, "run_times": {"this_property": ["r²SCAN single point with force-theorem magnetic anisotropy, 2 runs (20 atoms, 144 k-points, spin-polarised): 80 s and 3.4 min (1,152-point k-mesh for the non-self-consistent bands) on 16 vCPUs (Intel Xeon).", "pymatgen, Ewald sums of magnetic dipoles: 1 s on 4 vCPUs (AMD EPYC).", "Together these used 75 vCPU-minutes."]}}